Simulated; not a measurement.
{"reaction": "PCl3 + H2O → PCl2(OH) + HCl", "what": "Exchange of Cl in phosphorus trichloride with H2O, in the gas", "ligands": {"OH": "hydroxo"}, "about": "Each species is calculated as one uncharged molecule in vacuum, in its lowest form found, whatever its form in a real solid, liquid or vapour. Molecules are chosen to fill series, and some have never been made.", "series": ["Exchange of Cl in MCl3 with H2O, in the gas", "Exchange of X in PX3 with H2O, in the gas", "Exchange of Cl in PCl3 with a co-reactant, in the gas"], "method": {"program": "The DFT code, in Gaussian basis sets, with all electrons and scalar relativity (X2C).", "structures": "Shapes, conformers and spins were searched with the learned potential OrbMol-v2. The lowest few of each spin were then relaxed in PBE0-D3(BJ), which also gave the harmonic vibrations. That used x2c-TZVPPall on C and H, and the energies' basis on other atoms.", "energies": "Single points on those structures, each with a search for lower electronic states, in x2c-TZVPPall (quadruple zeta from K on) with added diffuse functions, and with no counterpoise correction. Open shells are unrestricted, and so is a singlet where that lowers it. Each species has the spin that is lowest in ωB97M-V, which is the main method. ωB97M(2) is a double hybrid.", "CCSD(T)": "On restricted Hartree–Fock orbitals, in x2c-TZVPPall, plus MP2's change on going to x2c-QZVPPall with added diffuse functions. Hf to Hg instead have cc-pwCVTZ-PP and cc-pwCVQZ-PP, with core potentials. The valence is correlated, with any shells just under it, and the rest is frozen. It isn't extrapolated to a complete basis.", "thermal_terms": "An ideal gas at 1 bar, of rigid rotors with PBE0-D3(BJ)'s unscaled harmonic vibrations. The entropy of modes under about 100 cm⁻¹ is damped by Grimme's formula. Only one conformer counts, so entropies and free energies of floppy molecules are rough. All the methods share these terms, and the spin–orbit shift.", "charges_and_bond_orders": "Intrinsic charges and spin populations come from the DFT code's own form of intrinsic atomic orbitals, and bond orders are Wiberg–Mayer indices in similar orbitals.", "spin_orbit_coupling": "Only degenerate radicals' first-order lowering is counted, from their PBE0 orbitals, or for a free atom from the DFT code's built-in PBE atom."}, "check_against_measurements": "This reaction counts as unchecked, as the check had too few cases like it. On 30 measured exchange enthalpies (nearly all the mean, per ligand, of replacing all of a centre's halides, methyls or hydrides with HF or water), ωB97M-V is off by a mean of 5 kJ/mol (11%), and passes the marks that were set beforehand.", "check_of_the_search": "Of 139 random reactions that were searched again, with 2.5 times the effort and other random starts, 0 of 263 species and 2 of 32 saddles came out over 4 kJ/mol lower. The largest fall in a barrier was 41 kJ/mol (13%). The reaction enthalpies moved by a mean of 0.1 kJ/mol (0.04%). That leaves out 1 whose repeat hadn't ended.", "products_less_reactants": {"enthalpy_at_298_K_kJ_per_mol": {"ωB97M-V": -26.3, "PBE0-D3(BJ)": -18.5, "r²SCAN-D4": -21.7, "ωB97M(2)": -27.1, "CCSD(T)": -24.7}, "agreement": "The 5 values agree on its sign. They span 9 kJ/mol, or 33% of ωB97M-V's.", "its_parts_kJ_per_mol": {"ωB97M-V electronic energy": -20.4, "spin–orbit shift": 0.0, "PBE0-D3(BJ) zero-point energy": -4.8, "heating to 298 K": -1.1}, "PBE0-D3(BJ)_entropy_at_298_K_J_per_mol_K": 1, "ωB97M-V_Gibbs_energy_at_1_bar_kJ_per_mol": {"298 K": -27, "500 K": -27, "700 K": -27}, "D3(BJ)_dispersion's_part_of_PBE0's_value_kJ_per_mol": 1.8}, "barrier": {"path": "One step, in the reactant's spin, in which one molecule of the co-reactant binds to the centre, and passes a hydrogen to the leaving ligand's donor atom. No other mechanism was searched, and one may be faster. Any complex of the two reactants isn't calculated here. Where a Lewis acid meets a base such as NH3 or H2O, the barrier from their complex can be higher by 100 kJ/mol or more.", "search": "It's the lowest found in 16 tries with the learned potential OrbMol-v2, refined in PBE0-D3(BJ). It was followed downhill to both sides in PBE0-D3(BJ) too.", "check_against_measurements": "This kind of step is unchecked, as the check had no such case. A check on 9 measured activation energies (of β-hydride elimination from alkyls of B, Al and Ga, and of the decay of SiH4, Si2H6 and GeH4) missed its marks, as only 5 gave a saddle in PBE0. With ωB97M-V added for such saddles, 9 of the same cases give one, and ωB97M-V is off by a mean of 10 kJ/mol (6.3%), and most on Si2H6, whose saddle lies under its products. Its changes between like molecules are 83% off, and too few are clear for a verdict.", "from_the_separate_reactants_to_the_saddle_without_tunnelling": {"enthalpy_at_298_K_kJ_per_mol": {"ωB97M-V": 177.7, "PBE0-D3(BJ)": 170.0, "r²SCAN-D4": 155.5, "ωB97M(2)": 182.8, "CCSD(T)": 187.2}, "agreement": "The 5 values agree on its sign. They span 32 kJ/mol, or 18% of ωB97M-V's.", "its_parts_kJ_per_mol": {"ωB97M-V electronic energy": 183.9, "spin–orbit shift": 0.0, "PBE0-D3(BJ) zero-point energy": -0.9, "heating to 298 K": -5.2}, "PBE0-D3(BJ)_entropy_at_298_K_J_per_mol_K": -139, "ωB97M-V_Gibbs_energy_at_1_bar_kJ_per_mol": {"298 K": 219, "500 K": 248, "700 K": 278}, "D3(BJ)_dispersion's_part_of_PBE0's_value_kJ_per_mol": -6.9}, "saddle_in_PBE0-D3(BJ)": {"imaginary_wavenumber_cm⁻¹": 482, "breaking": [{"bond": "O–H", "length_Å": 1.104, "order": 0.5}, {"bond": "P–Cl", "length_Å": 2.937, "order": 0.2}], "forming": [{"bond": "Cl–H", "length_Å": 1.637, "order": 0.38}, {"bond": "P–O", "length_Å": 1.967, "order": 0.51}], "moving_hydrogen's_intrinsic_charge_e": 0.33, "centre's_intrinsic_charge_e": 0.84, "atoms_Å": "P 0.000 0.000 0.000; Cl 2.285 -1.781 -0.487; Cl 1.165 1.630 0.119; Cl 0.324 -0.772 1.878; O 0.596 -0.259 -1.857; H 1.446 -0.911 -1.592; H -0.061 -0.818 -2.291"}}, "rates": {"method": "Transition-state theory for this one path, with no tunnelling or recrossing, for a free precursor molecule in 100 Pa of the co-reactant. It's capped where the step or its reverse would outrun the collisions of hard spheres 5 Å across. Where the two bind by over about 90 kJ/mol, most of the precursor can be held as their complex, and reacts more slowly than this. It's the forward rate alone, in the high-pressure limit, so a small molecule at a reactor's pressure can be far slower, and a surface far faster. The rates aren't checked against measurements, and an error of 10 kJ/mol changes one 8-fold at 300 °C. The methods share their entropies, whose error can be tenfold too, and isn't in the spread.", "200 °C": {"log10_of_the_rate_per_s": {"ωB97M-V": -17.0, "PBE0-D3(BJ)": -16.1, "r²SCAN-D4": -14.5, "ωB97M(2)": -17.6, "CCSD(T)": -18.0}, "spread_across_methods_in_powers_of_ten": 3.5, "in_ωB97M-V": {"set_by": "the saddle", "ΔH_kJ_per_mol": 177, "log10_of_the_prefactor_of_exp(−ΔH/RT)_per_s": 2.6}}, "300 °C": {"log10_of_the_rate_per_s": {"ωB97M-V": -13.5, "PBE0-D3(BJ)": -12.8, "r²SCAN-D4": -11.5, "ωB97M(2)": -14.0, "CCSD(T)": -14.4}, "spread_across_methods_in_powers_of_ten": 2.9, "in_ωB97M-V": {"set_by": "the saddle", "ΔH_kJ_per_mol": 178, "log10_of_the_prefactor_of_exp(−ΔH/RT)_per_s": 2.7}}, "400 °C": {"log10_of_the_rate_per_s": {"ωB97M-V": -11.1, "PBE0-D3(BJ)": -10.5, "r²SCAN-D4": -9.4, "ωB97M(2)": -11.5, "CCSD(T)": -11.8}, "spread_across_methods_in_powers_of_ten": 2.5, "in_ωB97M-V": {"set_by": "the saddle", "ΔH_kJ_per_mol": 178, "log10_of_the_prefactor_of_exp(−ΔH/RT)_per_s": 2.7}}}, "species": [{"species": "PCl3", "name": "phosphorus trichloride", "formula": "Cl3P", "spin": "singlet", "starts_relaxed": {"by the learned potential": 16, "by DFT, until clearly higher": 3}, "in_PBE0-D3(BJ)": {"bonds_to_the_centre": [{"ligand": "Cl", "count": 3, "distances_Å": {"P–Cl": 2.048}, "bond_order": 0.94, "relaxed_force_constant_N_per_m": 245, "ligand's_intrinsic_charge_e": -0.24}], "angles_degrees": {"Cl–P–Cl": [101]}, "centre's_charge_e": {"intrinsic": 0.71, "Bader": 1.65}, "dipole_moment_D": 0.5, "highest_filled_level_eV": -8.23, "orbital_gap_eV": 6.86, "zero_point_energy_kJ_per_mol": 12.9, "entropy_at_298_K_J_per_mol_K": 312, "strongest_harmonic_infrared_bands_[cm⁻¹,km/mol]": [[258, 1], [506, 293], [519, 27]], "atoms_Å": "P 0.000 0.000 0.000; Cl 1.656 -1.009 -0.658; Cl 0.796 1.861 0.313; Cl -0.116 -0.686 1.926"}}, {"species": "H2O", "name": "water", "formula": "H2O", "smiles": "O", "spin": "singlet"}, {"species": "PCl2(OH)", "name": "dichloro(hydroxy)phosphine", "formula": "HCl2OP", "spin": "singlet", "starts_relaxed": {"by the learned potential": 24, "by DFT, until clearly higher": 3}, "in_PBE0-D3(BJ)": {"bonds_to_the_centre": [{"ligand": "Cl", "count": 2, "distances_Å": {"P–Cl": 2.069}, "bond_order": 0.89, "relaxed_force_constant_N_per_m": 228, "ligand's_intrinsic_charge_e": -0.28}, {"ligand": "OH", "count": 1, "distances_Å": {"P–O": 1.604}, "bond_order": 0.91, "relaxed_force_constant_N_per_m": 480, "ligand's_intrinsic_charge_e": -0.37}], "angles_degrees": {"Cl–P–Cl": [99], "Cl–P–O": [101]}, "centre's_charge_e": {"intrinsic": 0.94, "Bader": 1.9}, "dipole_moment_D": 1.17, "highest_filled_level_eV": -8.23, "orbital_gap_eV": 7.1, "zero_point_energy_kJ_per_mol": 46.8, "entropy_at_298_K_J_per_mol_K": 314, "strongest_harmonic_infrared_bands_[cm⁻¹,km/mol]": [[401, 49], [493, 242], [504, 54], [869, 234], [3812, 78]], "atoms_Å": "P 0.000 0.000 0.000; Cl -0.915 -1.819 0.369; Cl -1.489 0.869 -1.145; O -0.202 0.748 1.405; H -1.098 0.754 1.761"}}, {"species": "HCl", "name": "hydrogen chloride", "formula": "HCl", "smiles": "Cl", "spin": "singlet"}], "run_times": ["search over shapes, conformers and spins, with the learned potential OrbMol-v2, 4 runs (2 to 5 atoms): 9 to 21 s each on 4 vCPUs (AMD EPYC).", "PBE0-D3(BJ) relaxations and vibrations, in the DFT code, 4 runs (2 to 5 atoms): 4 to 78 s each on 4 vCPUs (AMD EPYC).", "single points in four functionals, with PBE0's charges and bond orders, in the DFT code, 5 runs (2 to 7 atoms): 8 to 72 s each on 4 vCPUs (AMD EPYC).", "CCSD(T) in a triple-zeta basis, and MP2 in a quadruple-zeta one, in the DFT code, 3 runs (4 to 7 atoms): 8 to 43 s each on 8 vCPUs (AMD EPYC).", "CCSD(T) in a triple-zeta basis, and MP2 in a quadruple-zeta one, in the DFT code, 2 runs (2 to 3 atoms): 3 s each on 4 vCPUs (AMD EPYC).", "search for the saddle point, with the learned potential OrbMol-v2 (7 atoms): 100 s on 4 vCPUs (AMD EPYC).", "PBE0-D3(BJ) saddle search and vibrations, in the DFT code (7 atoms): 178 s on 4 vCPUs (AMD EPYC)."]}